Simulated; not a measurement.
{"series": "surface segregation, as the strain changes (dopant: Sn; crystal: Si; face: (001)-2×1; cover: H)", "what_changes": "the strain", "about": "These values are gathered from the members' own records, and the series may have further members that aren't given here. A pair of members is compared in the methods that have both. The methods disagree on it if two put it in opposite orders, each by more than any stated margin, and it's otherwise too close to tell if one is within that margin. Signs are counted likewise. A percentage is null where the mean size is within the margin. Agreement between methods doesn't show that they're right.", "quantities": [{"quantity": "the segregation energy from a deep layer to the lowest site in the outermost layer of the atoms that it replaces, with any cover left in place, in eV", "methods_and_checks": ["Plane-wave PAW DFT on slabs in VASP 6.6.1, with no zero-point terms. The structures were relaxed with r²SCAN+rVV10, and any other method is a single point on those. This sort of step missed our check against measurements. Against 6 measured segregation enthalpies on Si(001) and Ge(001), r²SCAN+rVV10 was off by 0.29 eV on average (53% of their mean size), and too low in 4. On the same structures the error was 0.30 eV (53%) in HSE06-D3(BJ), 0.26 eV (47%) in rev-vdW-DF2, 0.28 eV (51%) in RPBE. Of 9 differences over 0.3 eV between those cases, r²SCAN+rVV10 had the right sign in 8, and was off by 0.39 eV (72%) on average. The references are all one laboratory's, from growth that may not have reached equilibrium, and no compound was checked. These checks, and any counts of repeated searches, are from calculations in our DFT code, another code. On our DFT code's structures for 81 cases, VASP's barriers and energies differed from that code's by a mean 0.016 eV in r²SCAN+rVV10 (1.4% of their mean size), by 0.009 eV or less in HSE06-D3(BJ) and RPBE (under 1%), and by 0.031 eV in rev-vdW-DF2 (3%). In the 38 quickest of 64 cases that were repeated whole, r²SCAN+rVV10's values differed by a median 0.013 eV (1%). But three of those searches ended with another path or site, and had values up to fourfold, or 1.5 eV, apart. RPBE has no dispersion term, so can put a state that dispersion binds, as it does a large adsorbed molecule, far too high. The methods' agreement is therefore also counted without it. "], "members": [{"member": "strained by −3.0% in its plane", "r²SCAN+rVV10": -0.25, "HSE06-D3(BJ)": -0.19, "rev-vdW-DF2": -0.28, "RPBE": -0.3}, {"member": "strained by −1.5% in its plane", "r²SCAN+rVV10": -0.19, "HSE06-D3(BJ)": -0.14, "rev-vdW-DF2": -0.23, "RPBE": -0.25}, {"member": "none", "r²SCAN+rVV10": -0.13, "HSE06-D3(BJ)": -0.07, "rev-vdW-DF2": -0.18, "RPBE": -0.21}, {"member": "strained by +1.5% in its plane", "r²SCAN+rVV10": -0.08, "HSE06-D3(BJ)": -0.06, "rev-vdW-DF2": -0.1, "RPBE": -0.09}], "agreement": {"margin": 0.03, "all methods but RPBE": {"on_each_member's_sign": {"agree": 4, "disagree": 0}, "on_each_pair's_order": {"agree": 5, "disagree": 0, "too_close_to_tell": 1}}, "all methods": {"on_each_member's_sign": {"agree": 4, "disagree": 0}, "on_each_pair's_order": {"agree": 5, "disagree": 0, "too_close_to_tell": 1}}, "HSE06-D3(BJ) against r²SCAN+rVV10": {"on_each_member's_sign": {"agree": 4, "disagree": 0}, "on_each_pair's_order": {"agree": 5, "disagree": 0, "too_close_to_tell": 1}, "mean_difference": 0.0475, "mean_absolute_difference_as_percent_of_the_mean_size": 29.2, "mean_absolute_difference_in_changes_between_members_as_percent_of_their_mean_size": 22.8}, "rev-vdW-DF2 against r²SCAN+rVV10": {"on_each_member's_sign": {"agree": 4, "disagree": 0}, "on_each_pair's_order": {"agree": 6, "disagree": 0}, "mean_difference": -0.035, "mean_absolute_difference_as_percent_of_the_mean_size": 21.5, "mean_absolute_difference_in_changes_between_members_as_percent_of_their_mean_size": 17.5}, "RPBE against r²SCAN+rVV10": {"on_each_member's_sign": {"agree": 4, "disagree": 0}, "on_each_pair's_order": {"agree": 6, "disagree": 0}, "mean_difference": -0.05, "mean_absolute_difference_as_percent_of_the_mean_size": 30.8, "mean_absolute_difference_in_changes_between_members_as_percent_of_their_mean_size": 38.6}}}, {"quantity": "the segregation energy from a deep layer to the lowest site in the second outermost layer of the atoms that it replaces, with any cover left in place, in eV", "methods_and_checks": ["Plane-wave PAW DFT on slabs in VASP 6.6.1, with no zero-point terms. The structures were relaxed with r²SCAN+rVV10, and any other method is a single point on those. This sort of step missed our check against measurements. Against 6 measured segregation enthalpies on Si(001) and Ge(001), r²SCAN+rVV10 was off by 0.29 eV on average (53% of their mean size), and too low in 4. On the same structures the error was 0.30 eV (53%) in HSE06-D3(BJ), 0.26 eV (47%) in rev-vdW-DF2, 0.28 eV (51%) in RPBE. Of 9 differences over 0.3 eV between those cases, r²SCAN+rVV10 had the right sign in 8, and was off by 0.39 eV (72%) on average. The references are all one laboratory's, from growth that may not have reached equilibrium, and no compound was checked. These checks, and any counts of repeated searches, are from calculations in our DFT code, another code. On our DFT code's structures for 81 cases, VASP's barriers and energies differed from that code's by a mean 0.016 eV in r²SCAN+rVV10 (1.4% of their mean size), by 0.009 eV or less in HSE06-D3(BJ) and RPBE (under 1%), and by 0.031 eV in rev-vdW-DF2 (3%). In the 38 quickest of 64 cases that were repeated whole, r²SCAN+rVV10's values differed by a median 0.013 eV (1%). But three of those searches ended with another path or site, and had values up to fourfold, or 1.5 eV, apart. RPBE has no dispersion term, so can put a state that dispersion binds, as it does a large adsorbed molecule, far too high. The methods' agreement is therefore also counted without it. "], "members": [{"member": "strained by −3.0% in its plane", "r²SCAN+rVV10": -0.18, "HSE06-D3(BJ)": -0.13, "rev-vdW-DF2": -0.19, "RPBE": -0.18}, {"member": "strained by −1.5% in its plane", "r²SCAN+rVV10": -0.18, "HSE06-D3(BJ)": -0.13, "rev-vdW-DF2": -0.19, "RPBE": -0.19}, {"member": "none", "r²SCAN+rVV10": -0.18, "HSE06-D3(BJ)": -0.12, "rev-vdW-DF2": -0.21, "RPBE": -0.22}, {"member": "strained by +1.5% in its plane", "r²SCAN+rVV10": -0.19, "HSE06-D3(BJ)": -0.16, "rev-vdW-DF2": -0.19, "RPBE": -0.17}], "agreement": {"margin": 0.03, "all methods but RPBE": {"on_each_member's_sign": {"agree": 4, "disagree": 0}, "on_each_pair's_order": {"agree": 0, "disagree": 0, "too_close_to_tell": 6}}, "all methods": {"on_each_member's_sign": {"agree": 4, "disagree": 0}, "on_each_pair's_order": {"agree": 0, "disagree": 1, "too_close_to_tell": 5}}, "HSE06-D3(BJ) against r²SCAN+rVV10": {"on_each_member's_sign": {"agree": 4, "disagree": 0}, "on_each_pair's_order": {"agree": 0, "disagree": 0, "too_close_to_tell": 6}, "mean_difference": 0.0475, "mean_absolute_difference_as_percent_of_the_mean_size": 26.0, "mean_absolute_difference_in_changes_between_members_as_percent_of_their_mean_size": null}, "rev-vdW-DF2 against r²SCAN+rVV10": {"on_each_member's_sign": {"agree": 4, "disagree": 0}, "on_each_pair's_order": {"agree": 0, "disagree": 0, "too_close_to_tell": 6}, "mean_difference": -0.0125, "mean_absolute_difference_as_percent_of_the_mean_size": 6.8, "mean_absolute_difference_in_changes_between_members_as_percent_of_their_mean_size": null}, "RPBE against r²SCAN+rVV10": {"on_each_member's_sign": {"agree": 4, "disagree": 0}, "on_each_pair's_order": {"agree": 0, "disagree": 0, "too_close_to_tell": 6}, "mean_difference": -0.0075, "mean_absolute_difference_as_percent_of_the_mean_size": 9.6, "mean_absolute_difference_in_changes_between_members_as_percent_of_their_mean_size": null}}}]}